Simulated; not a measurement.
{"formula": "SrEuVO2Br2", "space_group": "I4mm", "property": "orbital make-up of the electronic states", "method": {"name": "r²SCAN+U (U = 1 eV on V), with Löwdin's projections of the states", "program": "our DFT code", "known_error": "In our tests on eleven compounds of Cr to Ni, VASP's U, which acts on other orbitals than our DFT code's, gave the d states 1 to 9 points more of the valence edge, in one made the lowest empty state another band's, and moved the d states' centre up by up to 0.4 eV and the anion's p down by up to 0.6 in the five where those were compared, while another choice of orbitals often changes a share by 10 to 60% of itself."}, "notes": ["Our DFT code projects the states on free atoms' orbitals, made orthogonal by Löwdin's method, and our own script averages over energy, so counts and shares are approximate.", "A shell's centre is the mean energy of the middle 80% of its filled states, over all its element's atoms, and its marks are the means around their 10% and 90% points. Its count includes its share of the bonds, so a formally empty shell has one too.", "What a shell has below the lowest energy that is counted, as in the 2s bands of N, O and F, is left out, so its count can be short.", "Energies are from the valence-band top, and states are counted down to −12 eV. A shell may have gaps between its marks, so its centre is a mean and needn't be a level. Weight in a distant band can pull a mark far out, and the centre too.", "The U lowers the filled states of the shell that it acts on and raises the empty ones, so these figures depend on its size.", "The shares of the highest filled and the lowest empty state are means over any states that are degenerate with them. Those within 0.3 eV can differ, since a flatter band nearby can outweigh that state.", "The rest of the states lies in shells that aren't named, such as most elements' outer s, or in no orbital, as between the atoms. Most metals' empty p shells aren't projected on, so their neighbours' counts and shares take in part of that weight.", "The empty d shell of Sr is projected on for the shares, and not for the counts.", "The d shells of Sr and Eu are wide enough to take in part of the neighbours' states, so their weight in the filled states can be too high.", "These states are calculated without spin–orbit coupling, which would split Br 4p and Eu 4f.", "The remaining notes are on the crystal's structure and ground state.", "r²SCAN can make the volume of a compound of divalent Eu 5% too small.", "r²SCAN puts europium's filled 4f states too high, so the real gap may be much wider than r²SCAN's.", "r²SCAN+U can choose the wrong magnetic order, or give one to a crystal that really has none."], "caution": "The crystal's structure or ground state is in some doubt; see the notes after the results.", "values": {"filled_shells": {"Eu 5d": {"electrons_per_atom": 1.0, "centre_eV": -5.51, "lower_mark_eV": -6.9, "upper_mark_eV": -2.3}, "Eu 4f": {"electrons_per_atom": 7.0, "centre_eV": -0.18, "lower_mark_eV": -0.3, "upper_mark_eV": -0.1}, "V 3d": {"electrons_per_atom": 3.5, "centre_eV": -2.1, "lower_mark_eV": -5.7, "upper_mark_eV": -0.6}, "O 2p": {"electrons_per_atom": 5.1, "centre_eV": -4.91, "lower_mark_eV": -6.2, "upper_mark_eV": -3.7}, "Br 4p": {"electrons_per_atom": 5.5, "centre_eV": -5.9, "lower_mark_eV": -6.9, "upper_mark_eV": -4.8}}, "shares_within_0.3_eV_of_the_valence_band_top_percent": {"Eu 4f": 96, "V 3d": 1, "O 2p": 1, "Eu 5d": 1}, "shares_within_0.3_eV_of_the_conduction_band_bottom_percent": {"V 3d": 33, "Eu 5d": 22, "Sr 4d": 15, "Br 4p": 6, "Eu 4f": 2, "O 2p": 2, "the rest": 21}, "shares_of_the_highest_filled_state_percent": {"Eu 4f": 68, "V 3d": 24, "O 2p": 6, "Eu 5d": 1}, "shares_of_the_lowest_empty_state_percent": {"Eu 5d": 24, "V 3d": 22, "Sr 4d": 17, "Br 4p": 5, "Eu 4f": 4, "the rest": 28}, "other_spins_edge_below_the_valence_band_top_eV": 0.34, "other_spins_edge_above_the_conduction_band_bottom_eV": 0.24, "top_and_bottom_have_opposite_spins": false}, "structure": {"cell": {"a": 4.167, "c": 16.037}, "sites": [["Sr", "2a", 0, 0, 0], ["Eu", "2a", 0, 0, 0.1964], ["V", "2a", 0, 0, 0.6], ["O", "4b", 0, 0.5, 0.0995], ["Br", "2a", 0, 0, 0.4241], ["Br", "2a", 0, 0, 0.773]], "relaxed_in": "r²SCAN+U (U = 1 eV on V)", "starting_structure": "a calculated one from the Open Quantum Materials Database"}, "ground_state": {"method": "r²SCAN+U", "program": "our DFT code", "energy_above_hull_meV_per_atom": 102, "magnetic_order": "ferrimagnetic", "kind_of_order_is_decided_in_this_method": false}, "notes_on_the_results": {"notes": ["The remaining notes are on the crystal's structure and ground state.", "The lowest calculated mixture of competing phases rests on the fitted energy of V, with which that metal's compounds are usually off by 0.1 eV for each of its atoms, and seldom by over 0.3. Alloys and other metal-rich compounds of V are left out in r²SCAN+U, and one of them might lower the mixture.", "Going by its formulas, the lowest mixture of competing phases holds more trivalent Eu than the crystal does. r²SCAN binds that ion too weakly, and so puts the crystal too low against that mixture.", "The magnetic order is undecided, since the lowest states are too close to rank with confidence.", "The gap depends on the order: in r²SCAN+U and on the same k-points, another state, with opposed spins and no net moment, has a gap that is 0.14 eV wider.", "The magnetic order is in doubt, since the runs that ranked the orders may have filled the orbitals differently."]}, "run_times": {"this_property": ["Our DFT code, r²SCAN+U single point with density of states, 2 runs (28 atoms, 4×4×4 k-mesh, 7×7×7 k-mesh for the density of states, spin-polarised): 14 to 16 min each on 16 vCPUs (Intel Xeon).", "Of these, the runs added for the analysis of the shells (methods run: r²SCAN+U) used 4.2 vCPU-hours.", "Of these, the runs added for the analysis of the band edges (methods run: r²SCAN+U) used 3.7 vCPU-hours.", "A calculation may also rest on runs that weren't added for it."]}}